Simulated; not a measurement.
{"formula": "Mg3NiPd2", "space_group": "P4/mmm", "property": "magnetic ground state among collinear orders", "method": {"name": "r²SCAN", "program": "dft", "known_error": "On metals of V to Ni other than oxides and halides in our tests, it told rightly whether a magnet has a net moment or is an antiferromagnet in 82 of 96, made strong magnets' net moments 14% too large on average, and gave moments to 13 of 22 that have no magnetic order. Its competing phases and elements may have used any of our builds. Put on one zero, their energies agreed within 0.13 meV per atom in nine of ten, but about one magnetic run in fifty ended in another state."}, "notes": ["The moments are spins alone, and a site's is that within a sphere whose radius is about 0.4 of its atom's shortest bond.", "The polarisation is averaged over about 0.1 eV.", "Moments that are too large can reverse the polarisation's sign, as they do in iron.", "In our tests r²SCAN made most magnetic metals' net moments too large, a few by over half. A weak moment can be several times too large, and even a large one may not be real."], "caution": "Some of these results are doubtful; see the notes after them.", "structure": {"cell": {"a": 3.067, "c": 9.599}, "sites": [["Mg", "1a", 0, 0, 0], ["Mg", "2g", 0, 0, 0.3432], ["Ni", "1d", 0.5, 0.5, 0.5], ["Pd", "2h", 0.5, 0.5, 0.1718]], "relaxed_in": "r²SCAN", "starting_structure": "a calculated one from the Alexandria database"}, "values": {"magnetic_order": "ferromagnetic", "kind_of_order_is_decided_in_this_method": false, "net_moment_μB_per_formula_unit": 0.25, "magnetisation_T": 0.032, "site_moments_μB": {"Ni": 0.31}, "spin_polarisation_at_fermi_level_percent": 5, "list_of_orders": [{"order": "parallel spins", "energy_meV_per_magnetic_atom": 0}, {"order": "spins opposed in all of the Ni–Ni pairs at 9.70 Å", "energy_meV_per_magnetic_atom": 0.1}]}, "ground_state": {"method": "r²SCAN", "program": "dft", "energy_above_hull_meV_per_atom": 31}, "notes_on_the_results": {"notes": ["By their coarse meshes of k-points, the list's energies can be several meV off.", "The magnetic order is undecided, since the lowest states are too close to rank with confidence. The values are for one of them. DFT often gives a metal weak moments that the real one lacks, so this one's may not be real.", "This is the lowest state found from 12 collinear starts. The list's distances and energies, per Ni, are from rougher runs with fewer k-points, on one structure close to the final one. With the two compared states relaxed and with the full k-points, the best other state lies 0.4 meV per Ni higher."]}}